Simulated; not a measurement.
{"formula": "Cs2Sc2USe6", "space_group": "C2/m", "property": "magnetic ground state among collinear orders", "method": {"name": "r²SCAN+rVV10", "program": "dft", "known_error": "On compounds of Ce, Yb and the actinides in our tests, it told rightly whether a magnet has a net moment or is an antiferromagnet in 29 of 41, and gave moments to 30 of 43 that have no magnetic order. Its competing phases and elements may have used any of our builds. Put on one zero, their energies agreed within 0.13 meV per atom in nine of ten, but about one magnetic run in fifty ended in another state."}, "notes": ["The moments are spins alone, and a site's is that within a sphere whose radius is about 0.4 of its atom's shortest bond.", "The values with spin–orbit coupling rest on a further run, with no atom moved and the spins started along c. All the others leave it out. A small change in an actinide's spin doesn't show that the coupling matters little.", "A partly filled 5f shell has several states in r²SCAN, and a calculation can end in one that is up to 0.1 eV per atom above the lowest, with another gap and another ranking of the magnetic orders.", "The moments on uranium are the spins alone, without the orbital moment, which opposes the spin and is usually as large or larger. The real moments on uranium, and their order, may be quite different, or they may vanish.", "r²SCAN puts the filled 5f levels of uranium too high and the empty ones too low, so the real gap may be much wider than r²SCAN's.", "With spin–orbit coupling a gap in r²SCAN+rVV10 is usually too narrow, so it needn't be nearer the real one than the gap without."], "caution": "Some of these results are doubtful; see the notes after them.", "values": {"magnetic_order": "antiferromagnetic", "kind_of_order_is_decided_in_this_method": false, "net_moment_μB_per_formula_unit": 0.0, "site_moments_μB": {"U": [1.98, -1.98]}, "with_spin_orbit": {"sizes_of_spin_moments_μB": {"U": 1.84}}, "without_it_on_the_same_k_points": {"sizes_of_spin_moments_μB": {"U": 1.98}}, "list_of_orders": [{"order": "the ground state's order (spins opposed in half of the U–U pairs at 6.94 Å, all at 6.96 Å and all at 8.76 Å)", "energy_meV_per_magnetic_atom": -0.9}, {"order": "spins opposed in half of the U–U pairs at 6.94 Å, all at 6.96 Å and none at 8.76 Å", "energy_meV_per_magnetic_atom": -0.8}, {"order": "parallel spins", "energy_meV_per_magnetic_atom": 0}, {"order": "spins opposed in none of the U–U pairs at 6.94 Å, none at 6.96 Å and all at 8.76 Å", "energy_meV_per_magnetic_atom": 0.0}, {"order": "spins opposed in all of the U–U pairs at 6.94 Å, none at 6.96 Å and all at 8.76 Å", "energy_meV_per_magnetic_atom": 0.5}]}, "structure": {"cell": {"a": 6.964, "b": 12.02, "c": 8.744, "beta": 104.99}, "sites": [["Cs", "4g", 0, 0.166, 0], ["Sc", "4h", 0, 0.3343, 0.5], ["U", "2c", 0, 0, 0.5], ["Se", "4i", 0.2883, 0, 0.3199], ["Se", "8j", 0.2314, 0.1711, 0.6785]], "relaxed_in": "r²SCAN+rVV10", "starting_structure": "a calculated one from the Alexandria database"}, "ground_state": {"method": "r²SCAN+rVV10", "program": "dft", "energy_above_hull_meV_per_atom": 0}, "notes_on_the_results": {"notes": ["By their coarse meshes of k-points, the list's energies can be several meV off.", "The magnetic order is undecided, since the orders that were compared may have ended in different structures or states. The values are for the one that ends lowest. Spins are opposed in half of the U–U pairs at 6.95 Å and in all at 6.96 Å. The spins form alternating (1 1 −1) layers, 5.4 Å apart. With its spins parallel, the net moment is 2.00 μB per formula unit, which counts the spin outside the spheres too.", "This is the lowest state found from seven collinear starts. The list's distances and energies, per U, are from rougher runs with fewer k-points, on the structure relaxed from parallel spins. With the two compared states relaxed and with the full k-points, this state lies 33 meV per U below parallel spins. The list leaves out further states, from +0.6 up.", "The spins lie far apart for so large a coupling. So the final difference probably comes from a distortion or a state that only one of the orders reached.", "The ground state's band edges weren't searched for again with spin–orbit coupling, so its gap with that may be too wide."]}}